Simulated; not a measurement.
{"formula": "CrFe3P4", "space_group": "Pm", "property": "magnetic ground state among collinear orders", "method": {"name": "r²SCAN", "program": "dft", "known_error": "On metals of V to Ni other than oxides and halides in our tests, it told rightly whether a magnet has a net moment or is an antiferromagnet in 82 of 96, made strong magnets' net moments 14% too large on average, and gave moments to 13 of 22 that have no magnetic order. Its competing phases and elements may have used any of our builds. Put on one zero, their energies agreed within 0.13 meV per atom in nine of ten, but about one magnetic run in fifty ended in another state."}, "notes": ["The moments are spins alone, and a site's is that within a sphere whose radius is about 0.4 of its atom's shortest bond.", "A label such as Fe1 counts that element's sites, in the structure's order.", "r²SCAN puts the magnetic metals Cr, Fe and Co too low in energy beside many of their compounds, so one that has been made can seem unstable, most of all where that element is among its competing phases.", "Plain r²SCAN's moments in the antiferromagnetic metals that we tested were about right where the measured ones are large, but 1 to 2 μB too high where those are about 2 μB or less. Plain r²SCAN also gives moments, small or large, to many metals that have no magnetic order."], "caution": "Some of these results are doubtful; see the notes after them.", "values": {"magnetic_order": "antiferromagnetic", "kind_of_order_is_decided_in_this_method": true, "net_moment_μB_per_formula_unit": 0.0, "site_moments_μB": {"Cr": [1.25, -1.25], "Fe1": [1.47, -1.47], "Fe2": [1.19, -1.19], "Fe3": [1.44, -1.44], "P2": [0.03, -0.03], "P3": [0.05, -0.05], "P4": [0.05, -0.05]}, "list_of_orders": [{"order": "the ground state's order (spins opposed in none of the Cr–Fe1 pairs at 2.61 Å, all of the Fe2–Fe3 pairs at 2.64 Å, none of the Cr–Fe1 pairs at 2.64 Å and none of the Fe1–Fe2 pairs at 2.83 Å)", "energy_meV_per_magnetic_atom": -39}, {"order": "spins opposed in none of the Cr–Fe1 pairs at 2.61 Å, all of the Fe2–Fe3 pairs at 2.64 Å, none of the Cr–Fe1 pairs at 2.64 Å and all of the Fe1–Fe2 pairs at 2.83 Å", "energy_meV_per_magnetic_atom": -31}, {"order": "spins opposed in none of the Cr–Fe1 pairs at 2.61 Å, none of the Fe2–Fe3 pairs at 2.64 Å, none of the Cr–Fe1 pairs at 2.64 Å and all of the Fe1–Fe2 pairs at 2.83 Å (0.6 to 1.2 μB on Fe)", "energy_meV_per_magnetic_atom": -25}, {"order": "spins opposed in all of the Cr–Fe1 pairs at 2.61 Å, none of the Fe2–Fe3 pairs at 2.64 Å, none of the Cr–Fe1 pairs at 2.64 Å and none of the Fe1–Fe2 pairs at 2.83 Å (1.0 to 1.3 μB on Fe)", "energy_meV_per_magnetic_atom": -23}, {"order": "parallel spins (0.4 to 1.1 μB on Fe)", "energy_meV_per_magnetic_atom": 0}]}, "structure": {"cell": {"a": 5.187, "b": 3.095, "c": 5.824, "beta": 89.72}, "sites": [["Cr", "1a", 0, 0, 0], ["Fe", "1a", 0.499, 0, 0.9095], ["Fe", "1b", 0.4934, 0.5, 0.5025], ["Fe", "1b", 0.9948, 0.5, 0.3962], ["P", "1a", 0.1879, 0, 0.631], ["P", "1a", 0.6868, 0, 0.2771], ["P", "1b", 0.3122, 0.5, 0.138], ["P", "1b", 0.8054, 0.5, 0.7632]], "relaxed_in": "r²SCAN", "starting_structure": "a calculated one from the Open Quantum Materials Database"}, "ground_state": {"method": "r²SCAN", "program": "dft", "energy_above_hull_meV_per_atom": 41}, "notes_on_the_results": {"notes": ["By their coarse meshes of k-points, the list's energies can be several meV off.", "Spins are parallel out to 2.64 Å, and opposed in all of the Fe2–Fe3 pairs at 2.67 Å and in none of the Cr–Fe3 pairs at 2.78 Å.", "This is the lowest state found from 46 collinear starts. The list's distances and energies, per Cr or Fe atom, are from rougher runs with fewer k-points, on the structure relaxed from parallel spins. With the two compared states relaxed and with the full k-points, this state lies 42 meV per Cr or Fe atom below parallel spins. The list leaves out further states, from −18.1 up."]}}